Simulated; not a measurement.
{"formula": "TiV2", "space_group": "I4/mmm", "property": "orbital make-up of the electronic states", "method": {"name": "r²SCAN, with Löwdin's projections of the states", "program": "our DFT code", "known_error": "In our tests on 61 crystals, our DFT code and VASP agreed within 0.05 eV on a centre and 1 point on a share nine times in ten, but another choice of orbitals often changes a share by 10 to 60% of itself, and typically moves a centre by 0.1 eV, or by 0.3 for an early metal's d and 0.7 for a metal's p."}, "notes": ["Our DFT code projects the states on free atoms' orbitals, made orthogonal by Löwdin's method, and our own script averages over energy, so counts and shares are approximate.", "A shell's centre is the mean energy of the middle 80% of its filled states, over all its element's atoms, and its marks are the means around their 10% and 90% points. Its count includes its share of the bonds, so a formally empty shell has one too.", "Energies are from the Fermi level, and states are counted down to −17 eV. A shell may have gaps between its marks, so its centre is a mean and needn't be a level. Weight in a distant band can pull a mark far out, and the centre too.", "Densities of states are of both spins, and are converged to about 5%, except beside narrow peaks and in dips. Those at the Fermi level are averaged over about 0.1 eV, so beside a steep edge they take in its tail.", "The rest of the states lies in shells that aren't named, such as most elements' outer s, or in no orbital, as between the atoms. Most metals' empty p shells aren't projected on, so their neighbours' counts and shares take in part of that weight.", "The remaining notes are on the crystal's structure and ground state.", "r²SCAN can give a metal moments that are too large, or that the real one lacks, and can choose the wrong order.", "r²SCAN's large moments on V made several metals' volumes over 5% too large in our tests."], "caution": "The crystal's structure or ground state is in some doubt; see the notes after the results.", "structure": {"cell": {"a": 3.118, "c": 9.501}, "sites": [["Ti", "2a", 0, 0, 0], ["V", "4e", 0, 0, 0.3306]], "relaxed_in": "r²SCAN", "starting_structure": "a calculated one from the Alexandria database"}, "values": {"filled_shells": {"Ti 3d": {"electrons_per_atom": 3.0, "centre_eV": -1.43, "lower_mark_eV": -2.8, "upper_mark_eV": -0.3}, "V 3d": {"electrons_per_atom": 3.9, "centre_eV": -1.58, "lower_mark_eV": -2.7, "upper_mark_eV": -0.5}}, "states_at_the_fermi_level_per_eV_per_atom": 1.02, "mean_states_per_eV_per_atom_in_ranges_from_the_fermi_level": {"−1.5 to 0 eV": 1.41, "−0.3 to 0 eV": 0.94, "0 to 0.3 eV": 0.96, "0 to 1.5 eV": 0.94}, "shares_at_the_fermi_level_percent": {"V 3d": 54, "Ti 3d": 30, "the rest": 16}, "states_at_the_fermi_level_per_eV_per_atom_of_its_element": {"Ti 3d": 0.91, "V 3d": 0.82}}, "ground_state": {"method": "r²SCAN", "program": "our DFT code", "energy_above_hull_meV_per_atom": 0, "magnetic_order": "antiferromagnetic"}, "notes_on_the_results": {"notes": ["Within 1.5 eV of the Fermi level the density of states, per eV and atom and averaged over about 0.1 eV, is highest (2.46) at −1.45 eV. It stays above half of that from −1.68 to −0.73 eV, which reaches beyond those 1.5 eV. Within 1.5 eV of the Fermi level it is lowest (0.56) at +1.20 eV.", "The remaining notes are on the crystal's structure and ground state.", "In its magnetic order, a distortion strains the crystal by up to 1.7%, which is averaged out in the structure that is given."]}, "run_times": {"this_property": ["Our DFT code, r²SCAN single point with density of states (6 atoms, 648 k-points, 4,335-point k-mesh for the density of states, spin-polarised): 21 s on 16 vCPUs (AMD EPYC)."]}}